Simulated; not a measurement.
{"property": "hyperfine couplings of a paramagnetic defect, as ESR and ENDOR would see them", "host": "bixbyite In₂O₃", "formula": "In2O3", "defect": "N on a site of O next to N on a site of O", "symbol": "N_O–N_O", "charge": 2, "spin_S": "1", "method": "Every coupling is calculated by DFT, and not measured, in the plane-wave PAW program VASP 6.6.1 (a patched build), with the tensors as in Szász, Hornos, Marsman and Gali (Phys. Rev. B 88, 075202). Each is under its method's name: the screened hybrid HSE06; DD-PBE0, an unscreened hybrid with a share of 1/ε∞ = 0.232 of exact exchange (with ε∞ from r²SCAN in our DFT code); the meta-GGA r²SCAN; or the GGA PBEsol. With less exact exchange a trapped carrier tends to spread further. The cell has 160 sites, on r²SCAN's lattice from our DFT code, with one mean-value k-point, a cutoff of 400 eV and the PAW files In_d, N and O. The starting structure and the spin came from an earlier search over sites, shapes and spins, in r²SCAN and HSE06 in our DFT code. HSE06 relaxed it at that spin, aiming at forces under 0.05 eV/Å. Each method was then made self-consistent at that one structure and spin, from HSE06's orbitals. To show the one k-point's error, which is probably smaller in the hybrids, PBEsol was also run on a 2×2×2 Monkhorst–Pack mesh. The contact term includes VASP's perturbative term for the core's polarisation at N and O, which VASP finds with a GGA's potential in every method. It leaves out the frozen core's polarisation at In. The calculation is scalar-relativistic, with no spin–orbit coupling, and so has no g shift and no orbital term. It has no vibrations either. Nuclear spins, moments and abundances are from EasySpin's table, after Stone (IAEA INDC(NDS)-0658 and 0650).", "lab_check": "For nuclei other than transition-metal guests' own, the method passed its check against 73 measured couplings of 45 centres: HSE06's median error in a coupling's size was 7%, with 65 within 30%. DD-PBE0's was 7%, r²SCAN's 10% and PBEsol's 19%. HSE06's median error in 16 measured quadrupole couplings' sizes was 8%, and 58 of 71 centres had the point group of their source's model. Signs weren't checked, and many of the measured values were read from abstracts or from others' tables. Another 8 measured centres have no finished calculation.", "known_error": "In tests in HSE06 on a few centres, the largest coupling of the atom with the most spin changed by up to 7% in a cell twice as large (5 centres, in SiC, AlN, Si₃N₄ and HfO₂), by up to 3% with a higher cutoff and finer grids (9 centres), and by under 1% when relaxed further (10). In the first two of those tests, weaker couplings changed by up to 11% and 6%. All of those were at the Γ point. For five more centres in smaller cells of InGaZnO₄, In₂O₃ and ZnO, three of them at a mean-value point, the higher cutoff and finer grids changed none by over 4%. In narrower gaps the spin reaches further, and the errors are larger: for Se⁺ in Si, in PBEsol, 512 sites on a mesh changed the nearest Si's coupling by about 20%, and a weaker one by over a factor of two. Each PAW file was tested on a few small radicals or free ions, against all-electron X2C in PySCF in the same functional, with the coupling's operator by our own code. Each isotope below has VASP's error in a for the worst test with s-like spin, and for the worst with pure p or d spin, whose a comes from polarisation alone, where there was such a test. Those errors are percentages of the all-electron HSE06 value, and a positive one lies on the side away from zero. With p or d spin, much of r²SCAN's and PBEsol's difference from HSE06 in a is this error in the core's treatment, so b and the atoms' spins compare the functionals more fairly. The field gradients weren't tested in that way. Quadrupole couplings of B, Zn, Ga, Ge and In may be somewhat off. Searching 61 defects again, with three times the random moves, found a lower state at 7 of their 183 stable charges (4%).", "definitions": "Couplings are for H = S·A·I, with the state's whole spin S, and include the sign of the isotope's magnetic moment. The isotropic part a is the contact term. The axial part b is half of the dipolar principal value of largest size, so an axial tensor has a + 2b along its axis and a − b across it. At g = 2, 28.0 MHz splits a line by 1 mT. Vzz is the electric field gradient's principal value of largest size, and η is |Vxx − Vyy|/|Vzz|. In the methods other than HSE06, b and Vzz are from the principal values whose axes lie nearest to HSE06's. An atom's spin is the net spin, in electrons, of all the space that is nearer to it than to any other atom, so a vacancy's is shared among its neighbours. The parts by angular momentum are those within its PAW sphere, which misses much of a diffuse orbital and can take in some of a neighbour's. Places are in Å from the defect's middle. They and the axes are in the Cartesian frame of the primitive cell below. A small v is a vacancy.", "structure_in_HSE06": {"in_words": "One N lies 0.88 Å from a 4-fold site of O, with 1 N at 1.29 Å, 3 In at 2.25 to 2.47 Å and 1 O at 2.83 Å. One N lies 0.88 Å from a 4-fold site of O, with 1 N at 1.29 Å, 3 In at 2.25 to 2.47 Å and 1 O at 2.83 Å. Those two atoms are 1.29 Å apart.", "atoms_as_element_x_y_z_spin": ["N -0.43 -0.48 0.00 0.84", "N 0.43 0.48 0.00 0.84", "In 0.00 0.00 -2.16 0.02", "In -0.06 2.56 1.15 0.03", "In 0.06 -2.56 1.15 0.03", "In -2.59 -0.27 1.18 0.03", "In 2.59 0.27 1.18 0.03", "O 1.35 1.55 2.46 0.03", "O -1.34 -1.56 2.46 0.03", "O -1.46 1.23 2.14 0.02", "O 1.46 -1.23 2.14 0.02"]}, "spin_on_all_atoms_by_element": {"HSE06": {"In": 0.14, "N": 1.67, "O": 0.18}, "DD-PBE0": {"In": 0.14, "N": 1.67, "O": 0.19}, "r²SCAN": {"In": 0.15, "N": 1.64, "O": 0.21}, "PBEsol": {"In": 0.19, "N": 1.54, "O": 0.27}, "PBEsol on the mesh": {"In": 0.19, "N": 1.54, "O": 0.27}}, "isotopes": {"¹⁴N": {"I": "1", "γ/2π_MHz/T": 3.078, "Q_barn": 0.02044, "natural_abundance_percent": 99.632, "tests_on_radicals": {"with s-like spin": {"all_electron_a_in_HSE06_MHz": 127, "VASP's_error_percent": {"HSE06": 2, "r²SCAN": 13, "PBEsol": 5}}, "with pure p spin": {"all_electron_a_in_HSE06_MHz": 26.2, "VASP's_error_percent": {"HSE06": 6, "r²SCAN": 67, "PBEsol": 22}}, "VASP's_error_in_b_in_HSE06_percent": 3}}, "¹¹⁵In": {"I": "9/2", "γ/2π_MHz/T": 9.386, "Q_barn": 0.77, "natural_abundance_percent": 95.71, "tests_on_radicals": {"with s-like spin": {"all_electron_a_in_HSE06_MHz": 3007, "VASP's_error_percent": {"HSE06": -3, "r²SCAN": 0, "PBEsol": 1}}, "with pure p spin": {"all_electron_a_in_HSE06_MHz": -489, "VASP's_error_percent": {"HSE06": -3, "r²SCAN": 2, "PBEsol": -2}}, "VASP's_error_in_b_in_HSE06_percent": 0}}, "¹⁷O": {"I": "5/2", "γ/2π_MHz/T": -5.774, "Q_barn": -0.0256, "natural_abundance_percent": 0.038, "tests_on_radicals": {"with s-like spin": {"all_electron_a_in_HSE06_MHz": -275, "VASP's_error_percent": {"HSE06": 3, "r²SCAN": 15, "PBEsol": 6}}, "with pure p spin": {"all_electron_a_in_HSE06_MHz": -58.8, "VASP's_error_percent": {"HSE06": 5, "r²SCAN": 69, "PBEsol": 19}}, "VASP's_error_in_b_in_HSE06_percent": 2}}}, "about_the_shells": "No symmetry was imposed on the runs. The approximate point group has those of the crystal's operations that keep the nearby atoms within 0.07 Å (0.2 Å in a flexible network, if its bonds match), and the main spins and their couplings within 15%, in HSE06 or on a mesh if one was run. Spins and tensors are averaged over it, since the supercell and its k-point often have less symmetry than the defect. Where they split like nuclei by more than that, the group found is too low. A shell is the nuclei of one element that lie about as far from the defect's middle and whose principal values match within about 5% of the largest, by symmetry or by chance. Its values are their mean, and its place, neighbours and axis are those of one of them. Only the defect's own atoms, those with the most spin and the most strongly coupled are given, and none that lies nearly as close to the defect's image in the next cell. The values are for one frozen structure, whose spin can be gathered on fewer atoms than ESR finds. A real centre that hops or tunnels between like distortions shows their average, and one on another of the host's sites may differ.", "approximate_point_group": "C2", "shells": [{"nucleus": "¹⁴N", "count": 2, "role": "the defect's own and the one with the most spin in HSE06", "place_Å": "-0.43 -0.48 0.00", "neighbours": "1 N at 1.29 Å and 3 In at 2.25 to 2.47 Å", "spin_on_each_atom": {"HSE06": 0.836, "DD-PBE0": 0.833, "r²SCAN": 0.821, "PBEsol": 0.771, "PBEsol on the mesh": 0.768}, "spin_in_its_sphere_in_HSE06": {"s": 0.018, "p": 0.531}, "isotropic_a_MHz": {"HSE06": 11.9, "DD-PBE0": 11.2, "r²SCAN": 22.7, "PBEsol": 6.87, "PBEsol on the mesh": 6.94}, "core's_part_of_a_in_HSE06_MHz": -21.7, "axial_b_MHz": {"HSE06": -11.2, "DD-PBE0": -11.1, "r²SCAN": -11.1, "PBEsol": -9.85, "PBEsol on the mesh": -9.8}, "principal_values_in_HSE06_MHz": [25.2, 20.8, -10.5], "axis_of_b_in_HSE06": "0.66 0.75 0.02", "quadrupole_coupling_eQVzz/h_MHz": {"HSE06": 0.79, "DD-PBE0": 0.79, "r²SCAN": 0.92, "PBEsol": 0.7, "PBEsol on the mesh": 0.69}, "η_in_HSE06": 0.01}, {"nucleus": "¹¹⁵In", "count": 1, "place_Å": "0.00 0.00 -2.16", "from_the_nearest_atom_with_the_most_spin_Å": 2.25, "neighbours": "4 O at 2.10 to 2.14 Å and 2 N at 2.25 Å", "spin_on_each_atom": {"HSE06": 0.017, "DD-PBE0": 0.018, "r²SCAN": 0.018, "PBEsol": 0.028, "PBEsol on the mesh": 0.028}, "spin_in_its_sphere_in_HSE06": {"s": -0.011, "p": -0.004, "d": 0.02}, "isotropic_a_MHz": {"HSE06": -144, "DD-PBE0": -139, "r²SCAN": -133, "PBEsol": -79.0, "PBEsol on the mesh": -77.9}, "axial_b_MHz": {"HSE06": 10.5, "DD-PBE0": 10.5, "r²SCAN": 10.2, "PBEsol": 10.1, "PBEsol on the mesh": 9.98}, "principal_values_in_HSE06_MHz": [-158, -151, -123], "axis_of_b_in_HSE06": "0.67 0.75 0.00", "quadrupole_coupling_eQVzz/h_MHz": {"HSE06": 202, "DD-PBE0": 203, "r²SCAN": 200, "PBEsol": 213, "PBEsol on the mesh": 214}, "η_in_HSE06": 0.55}, {"nucleus": "¹¹⁵In", "count": 2, "place_Å": "-0.06 2.56 1.15", "from_the_nearest_atom_with_the_most_spin_Å": 2.43, "neighbours": "5 O at 2.13 to 2.17 Å and 1 N at 2.43 Å", "spin_on_each_atom": {"HSE06": 0.031, "DD-PBE0": 0.031, "r²SCAN": 0.031, "PBEsol": 0.037, "PBEsol on the mesh": 0.037}, "spin_in_its_sphere_in_HSE06": {"s": 0.009, "p": 0.013, "d": 0.008}, "isotropic_a_MHz": {"HSE06": 113, "DD-PBE0": 114, "r²SCAN": 132, "PBEsol": 176, "PBEsol on the mesh": 180}, "axial_b_MHz": {"HSE06": 9.74, "DD-PBE0": 9.81, "r²SCAN": 9.42, "PBEsol": 10.2, "PBEsol on the mesh": 10.1}, "principal_values_in_HSE06_MHz": [132, 104, 102], "axis_of_b_in_HSE06": "-0.14 0.81 0.57", "quadrupole_coupling_eQVzz/h_MHz": {"HSE06": 165, "DD-PBE0": 165, "r²SCAN": 155, "PBEsol": 155, "PBEsol on the mesh": 156}, "η_in_HSE06": 0.46}, {"nucleus": "¹¹⁵In", "count": 2, "place_Å": "-2.59 -0.27 1.18", "from_the_nearest_atom_with_the_most_spin_Å": 2.47, "neighbours": "5 O at 2.11 to 2.20 Å and 1 N at 2.47 Å", "spin_on_each_atom": {"HSE06": 0.028, "DD-PBE0": 0.028, "r²SCAN": 0.028, "PBEsol": 0.033, "PBEsol on the mesh": 0.033}, "spin_in_its_sphere_in_HSE06": {"s": 0.005, "p": 0.013, "d": 0.008}, "isotropic_a_MHz": {"HSE06": 62.6, "DD-PBE0": 63.4, "r²SCAN": 74.6, "PBEsol": 104, "PBEsol on the mesh": 101}, "axial_b_MHz": {"HSE06": 9.31, "DD-PBE0": 9.38, "r²SCAN": 9.07, "PBEsol": 9.98, "PBEsol on the mesh": 9.91}, "principal_values_in_HSE06_MHz": [81.2, 54.0, 52.6], "axis_of_b_in_HSE06": "0.79 -0.09 -0.60", "quadrupole_coupling_eQVzz/h_MHz": {"HSE06": 244, "DD-PBE0": 244, "r²SCAN": 232, "PBEsol": 230, "PBEsol on the mesh": 231}, "η_in_HSE06": 0.28}, {"nucleus": "¹⁷O", "count": 2, "place_Å": "1.35 1.55 2.46", "from_the_nearest_atom_with_the_most_spin_Å": 2.83, "neighbours": "4 In at 2.16 to 2.23 Å", "spin_on_each_atom": {"HSE06": 0.026, "DD-PBE0": 0.026, "r²SCAN": 0.028, "PBEsol": 0.032, "PBEsol on the mesh": 0.032}, "spin_in_its_sphere_in_HSE06": {"s": 0.002, "p": 0.02}, "isotropic_a_MHz": {"HSE06": -6.44, "DD-PBE0": -6.45, "r²SCAN": -7.34, "PBEsol": -7.38, "PBEsol on the mesh": -7.36}, "core's_part_of_a_in_HSE06_MHz": 1.62, "axial_b_MHz": {"HSE06": -1.51, "DD-PBE0": -1.52, "r²SCAN": -1.6, "PBEsol": -1.58, "PBEsol on the mesh": -1.59}, "principal_values_in_HSE06_MHz": [-9.47, -5.62, -4.25], "axis_of_b_in_HSE06": "0.23 0.29 0.93", "quadrupole_coupling_eQVzz/h_MHz": {"HSE06": 1.09, "DD-PBE0": 1.09, "r²SCAN": 1.04, "PBEsol": 1.03, "PBEsol on the mesh": 1.03}, "η_in_HSE06": 0.81}, {"nucleus": "¹⁷O", "count": 2, "place_Å": "1.48 1.24 -2.98", "from_the_nearest_atom_with_the_most_spin_Å": 3.25, "neighbours": "4 In at 2.10 to 2.28 Å", "spin_on_each_atom": {"HSE06": 0.014, "DD-PBE0": 0.014, "r²SCAN": 0.015, "PBEsol": 0.018, "PBEsol on the mesh": 0.018}, "spin_in_its_sphere_in_HSE06": {"s": 0.001, "p": 0.011}, "isotropic_a_MHz": {"HSE06": -4.5, "DD-PBE0": -4.55, "r²SCAN": -5.18, "PBEsol": -5.83, "PBEsol on the mesh": -5.81}, "core's_part_of_a_in_HSE06_MHz": 0.85, "axial_b_MHz": {"HSE06": -1.25, "DD-PBE0": -1.27, "r²SCAN": -1.35, "PBEsol": -1.41, "PBEsol on the mesh": -1.41}, "principal_values_in_HSE06_MHz": [-7.01, -3.29, -3.2], "axis_of_b_in_HSE06": "-0.45 -0.29 0.85", "quadrupole_coupling_eQVzz/h_MHz": {"HSE06": -1.62, "DD-PBE0": -1.62, "r²SCAN": -1.55, "PBEsol": -1.51, "PBEsol on the mesh": -1.5}, "η_in_HSE06": 0.35}, {"nucleus": "¹¹⁵In", "count": 2, "place_Å": "2.88 2.54 3.62", "from_the_nearest_atom_with_the_most_spin_Å": 4.83, "neighbours": "6 O at 2.12 to 2.23 Å", "spin_on_each_atom": {"HSE06": 0.001, "DD-PBE0": 0.001, "r²SCAN": 0.001, "PBEsol": 0.002, "PBEsol on the mesh": 0.002}, "spin_in_its_sphere_in_HSE06": {"p": 0.001}, "isotropic_a_MHz": {"HSE06": 5.6, "DD-PBE0": 5.82, "r²SCAN": 8.34, "PBEsol": 14.6, "PBEsol on the mesh": 15.2}, "axial_b_MHz": {"HSE06": 0.52, "DD-PBE0": 0.53, "r²SCAN": 0.58, "PBEsol": 0.69, "PBEsol on the mesh": 0.68}, "principal_values_in_HSE06_MHz": [6.64, 5.12, 5.02], "axis_of_b_in_HSE06": "0.77 0.49 0.41", "quadrupole_coupling_eQVzz/h_MHz": {"HSE06": -105, "DD-PBE0": -105, "r²SCAN": -100, "PBEsol": -102, "PBEsol on the mesh": -102}, "η_in_HSE06": 0.98}, {"nucleus": "¹⁷O", "count": 2, "place_Å": "1.34 -3.47 -0.34", "from_the_nearest_atom_with_the_most_spin_Å": 3.5, "neighbours": "4 In at 2.13 to 2.25 Å", "spin_on_each_atom": {"HSE06": 0.011, "DD-PBE0": 0.011, "r²SCAN": 0.012, "PBEsol": 0.015, "PBEsol on the mesh": 0.015}, "spin_in_its_sphere_in_HSE06": {"s": 0.001, "p": 0.008}, "isotropic_a_MHz": {"HSE06": -2.38, "DD-PBE0": -2.39, "r²SCAN": -2.87, "PBEsol": -2.94, "PBEsol on the mesh": -3.22}, "core's_part_of_a_in_HSE06_MHz": 0.68, "axial_b_MHz": {"HSE06": -0.96, "DD-PBE0": -0.97, "r²SCAN": -1.08, "PBEsol": -1.19, "PBEsol on the mesh": -1.17}, "principal_values_in_HSE06_MHz": [-4.3, -1.42, -1.42], "axis_of_b_in_HSE06": "-0.59 0.76 0.27", "quadrupole_coupling_eQVzz/h_MHz": {"HSE06": 1.78, "DD-PBE0": 1.77, "r²SCAN": 1.7, "PBEsol": 1.69, "PBEsol on the mesh": 1.69}, "η_in_HSE06": 0.37}], "zero_field_splitting": {"about": "It's for H = D(Sz² − S(S+1)/3) + E(Sx² − Sy²), and has only the electrons' magnetic dipole interaction, in one spin-polarised determinant. That leaves out spin–orbit coupling, which matters beside heavier atoms, or where two spins share one atom or a diatomic. It isn't corrected for spin contamination, which can change it by tens of per cent. A D or an E under about 150 MHz can be wholly the supercell's, and where E is near D/3, D's sign means little. Unless symmetry makes it zero, a small E beside a large D is rough, and is given only as a bound. It missed its check against 8 measured centres in diamond, SiC and h-BN: HSE06's median error in D's size was 42%, with 6 too large, and PBEsol's was 23%.", "D_MHz": {"HSE06": 21041, "DD-PBE0": 20836, "r²SCAN": 21068, "PBEsol": 16413}, "size_of_E_MHz": {"r²SCAN": "under 340", "PBEsol": "under 270"}, "axis_in_HSE06": "0.66 0.75 0.00"}, "agreement_between_methods": {"about": "Each is against HSE06. The overlap is 1 − Σ|s − s′|/Σ(|s| + |s′|) over all atoms, and is 1 where their spins are the same. The counts and the mean are over the shells above that have a principal value of 5 MHz or more in HSE06, and the mean is of the changes' sizes, in the principal value whose axis lies nearest to that of HSE06's largest. DD-PBE0 has nearly HSE06's share of exact exchange in this host, so their agreement is little test.", "DD-PBE0": {"overlap_of_the_atoms'_spins": 1.0, "shells_with_the_same_sign_of_a": "7 of 7", "same_strongest_shell": true, "mean_change_in_the_largest_principal_value_percent": 2}, "r²SCAN": {"overlap_of_the_atoms'_spins": 0.99, "shells_with_the_same_sign_of_a": "7 of 7", "same_strongest_shell": false, "mean_change_in_the_largest_principal_value_percent": 21}, "PBEsol": {"overlap_of_the_atoms'_spins": 0.94, "shells_with_the_same_sign_of_a": "7 of 7", "same_strongest_shell": false, "mean_change_in_the_largest_principal_value_percent": 49}}, "host_crystal": {"space_group": "Ia-3", "primitive_cell_Å": ["5.0785 5.0785 5.0785", "5.0785 -5.0785 -5.0785", "-5.0785 5.0785 -5.0785"], "supercell_matrix": [[-1, 1, 0], [-1, -1, -2], [-1, -2, -1]], "nearest_image_Å": 14.4}, "run_times": ["a rough start in PBEsol or PBEsol+U, an HSE06 relaxation, and the couplings in HSE06 and then in the three other methods, and in PBEsol on a mesh, in VASP (160 atoms): 17,136 s on 32 vCPUs (AMD EPYC)."]}